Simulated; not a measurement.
{"series": "The ions of TaCl5L (L neutral), in the gas", "what_changes": "the ligand L", "about": "These values are gathered from the members' own records, and the series may have further members that aren't given here. A pair of members is compared in the methods that have both. The methods disagree on it if two put it in opposite orders, each by more than any stated margin, and it's otherwise too close to tell if one is within that margin. Signs are counted likewise. A percentage is null where the mean size is within the margin. Agreement between methods doesn't show that they're right.", "quantities": [{"quantity": "the vertical ionisation energy, in eV", "methods_and_checks": ["Single points in PySCF, in a triple-zeta basis with diffuse functions (quadruple zeta for CCSD(T)), on ωB97X-D3(BJ) structures, with a shared spin–orbit shift and, unless the value is vertical, zero-point energy. A member may never have been made. The check that follows covers only the members that are marked as within it. On 24 measured vertical ionisation energies of transition metals' compounds (d⁰ and d¹⁰ halides and oxides, metallocenes and two carbonyls), ωB97M-V is off by a mean of 0.22 eV (2.3%), which passes the limit of 5% that was set beforehand, as do its trends."], "members": [{"member": "TaCl5(C2H4) (L = C2H4, ethylene)", "ωB97M-V": 10.72, "PBE0-D3(BJ)": 10.29, "r²SCAN-D4": 9.99, "B2GP-PLYP-D3(BJ)": 10.7}, {"member": "TaCl5(CO) (L = CO, carbonyl)", "note": "ωB97M-V lies 0.37 eV outside the other functionals' range for this value, so the main value is unsure. In smaller compounds of transition metals where it did so, CCSD(T) usually lay towards the others.", "ωB97M-V": 10.97, "PBE0-D3(BJ)": 10.48, "r²SCAN-D4": 10.19, "B2GP-PLYP-D3(BJ)": 10.61}, {"member": "TaCl5(PH3) (L = PH3, phosphine)", "ωB97M-V": 10.54, "PBE0-D3(BJ)": 10.21, "r²SCAN-D4": 9.89, "B2GP-PLYP-D3(BJ)": 10.41, "CCSD(T)": 10.59}, {"member": "TaCl5(PMe3) (L = PMe3, trimethylphosphine)", "ωB97M-V": 9.69, "PBE0-D3(BJ)": 9.4, "r²SCAN-D4": 9.2, "B2GP-PLYP-D3(BJ)": 9.58}, {"member": "TaCl5(AsH3) (L = AsH3, arsine)", "ωB97M-V": 10.42, "PBE0-D3(BJ)": 10.13, "r²SCAN-D4": 9.86, "B2GP-PLYP-D3(BJ)": 10.31, "CCSD(T)": 10.45}, {"member": "TaCl5(NH3) (L = NH3, ammine)", "ωB97M-V": 10.73, "PBE0-D3(BJ)": 10.21, "r²SCAN-D4": 9.91, "B2GP-PLYP-D3(BJ)": 10.39, "CCSD(T)": 10.61}, {"member": "TaCl5(NHMe2) (L = NHMe2, dimethylamine)", "note": "ωB97M-V lies 0.36 eV outside the other functionals' range for this value, so the main value is unsure. In smaller compounds of transition metals where it did so, CCSD(T) usually lay towards the others.", "ωB97M-V": 10.66, "PBE0-D3(BJ)": 10.13, "r²SCAN-D4": 9.84, "B2GP-PLYP-D3(BJ)": 10.3}, {"member": "TaCl5(NMe3) (L = NMe3, trimethylamine)", "ωB97M-V": 10.55, "PBE0-D3(BJ)": 10.07, "r²SCAN-D4": 9.78, "B2GP-PLYP-D3(BJ)": 10.42}, {"member": "TaCl5(py) (L = py, pyridine)", "ωB97M-V": 10.38, "PBE0-D3(BJ)": 9.83, "r²SCAN-D4": 9.49, "B2GP-PLYP-D3(BJ)": 10.46}, {"member": "TaCl5(NCMe) (L = NCMe, acetonitrile)", "note": "ωB97M-V lies 0.33 eV outside the other functionals' range for this value, so the main value is unsure. In smaller compounds of transition metals where it did so, CCSD(T) usually lay towards the others.", "ωB97M-V": 10.33, "PBE0-D3(BJ)": 9.82, "r²SCAN-D4": 9.53, "B2GP-PLYP-D3(BJ)": 10.0}, {"member": "TaCl5(OH2) (L = OH2, aqua)", "ωB97M-V": 10.8, "PBE0-D3(BJ)": 10.3, "r²SCAN-D4": 10.01, "B2GP-PLYP-D3(BJ)": 10.69, "CCSD(T)": 10.71}, {"member": "TaCl5(thf) (L = thf, tetrahydrofuran)", "note": "ωB97M-V lies 0.36 eV outside the other functionals' range for this value, so the main value is unsure. In smaller compounds of transition metals where it did so, CCSD(T) usually lay towards the others.", "ωB97M-V": 10.48, "PBE0-D3(BJ)": 9.95, "r²SCAN-D4": 9.63, "B2GP-PLYP-D3(BJ)": 10.12}, {"member": "TaCl5(SMe2) (L = SMe2, dimethyl sulfide)", "ωB97M-V": 10.06, "PBE0-D3(BJ)": 9.78, "r²SCAN-D4": 9.51, "B2GP-PLYP-D3(BJ)": 10.0}], "agreement": {"margin": 0.05, "all methods": {"on_each_member's_sign": {"agree": 13, "disagree": 0}, "on_each_pair's_order": {"agree": 55, "disagree": 10, "too_close_to_tell": 13}}, "PBE0-D3(BJ) against ωB97M-V": {"on_each_member's_sign": {"agree": 13, "disagree": 0}, "on_each_pair's_order": {"agree": 66, "disagree": 3, "too_close_to_tell": 9}, "mean_difference": -0.441, "mean_absolute_difference_as_percent_of_the_mean_size": 4.2, "mean_absolute_difference_in_changes_between_members_as_percent_of_their_mean_size": 31.1}, "r²SCAN-D4 against ωB97M-V": {"on_each_member's_sign": {"agree": 13, "disagree": 0}, "on_each_pair's_order": {"agree": 64, "disagree": 2, "too_close_to_tell": 12}, "mean_difference": -0.731, "mean_absolute_difference_as_percent_of_the_mean_size": 7.0, "mean_absolute_difference_in_changes_between_members_as_percent_of_their_mean_size": 38.6}, "B2GP-PLYP-D3(BJ) against ωB97M-V": {"on_each_member's_sign": {"agree": 13, "disagree": 0}, "on_each_pair's_order": {"agree": 59, "disagree": 8, "too_close_to_tell": 11}, "mean_difference": -0.18, "mean_absolute_difference_as_percent_of_the_mean_size": 1.8, "mean_absolute_difference_in_changes_between_members_as_percent_of_their_mean_size": 46.0}, "CCSD(T) against ωB97M-V": {"on_each_member's_sign": {"agree": 4, "disagree": 0}, "on_each_pair's_order": {"agree": 5, "disagree": 0, "too_close_to_tell": 1}, "mean_difference": -0.0325, "mean_absolute_difference_as_percent_of_the_mean_size": 0.7, "mean_absolute_difference_in_changes_between_members_as_percent_of_their_mean_size": 47.4}}}, {"quantity": "the adiabatic ionisation energy, in eV", "methods_and_checks": ["Single points in PySCF, in a triple-zeta basis with diffuse functions (quadruple zeta for CCSD(T)), on ωB97X-D3(BJ) structures, with a shared spin–orbit shift and, unless the value is vertical, zero-point energy. A member may never have been made. Each ion has the lowest form that any start reached. Other isomers weren't searched for, and may lie lower. The check that follows covers only the members that are marked as within it. On 23 measured adiabatic ionisation energies of transition metals' compounds (small oxides, carbonyls, Cp compounds and three monofluorides), ωB97M-V is off by a mean of 0.22 eV (2.9%), which passes the limit of 5% that was set beforehand, as do its trends."], "members": [{"member": "TaCl5(C2H4) (L = C2H4, ethylene)", "note": "TaCl5(C2H4)⁺ has 2 stretched or broken Ta–C bonds (3.83, 3.98 Å) and 1 new Cl–C contact at a bonding distance (1.98 Å). So this value isn't comparable with an intact ion's.", "ωB97M-V": 9.35, "PBE0-D3(BJ)": 9.11, "r²SCAN-D4": 9.03, "B2GP-PLYP-D3(BJ)": 9.35}, {"member": "TaCl5(CO) (L = CO, carbonyl)", "ωB97M-V": 10.08, "PBE0-D3(BJ)": 9.92, "r²SCAN-D4": 9.89, "B2GP-PLYP-D3(BJ)": 10.03}, {"member": "TaCl5(PH3) (L = PH3, phosphine)", "note": "TaCl5(PH3)⁺ has 1 stretched or broken Ta–P bond (4.20 Å). Without the long bond, its pieces are TaCl5 (Hirshfeld charge +0.47) and PH3 (Hirshfeld charge +0.53). They share the spin, and are closest at Cl and P (2.51 Å). DFT tends to favour such a sharing of the charge falsely. So this value isn't comparable with an intact ion's.", "ωB97M-V": 9.41, "PBE0-D3(BJ)": 9.26, "r²SCAN-D4": 9.14, "B2GP-PLYP-D3(BJ)": 9.43, "CCSD(T)": 9.5}, {"member": "TaCl5(PMe3) (L = PMe3, trimethylphosphine)", "note": "TaCl5(PMe3)⁺ has 1 stretched or broken Ta–P bond (3.83 Å). Without the long bond, its pieces are TaCl5 (Hirshfeld charge +0.23) and C3H9P (Hirshfeld charge +0.77). So this value isn't comparable with an intact ion's.", "ωB97M-V": 8.77, "PBE0-D3(BJ)": 8.61, "r²SCAN-D4": 8.48, "B2GP-PLYP-D3(BJ)": 8.81}, {"member": "TaCl5(AsH3) (L = AsH3, arsine)", "note": "TaCl5(AsH3)⁺ has 1 stretched or broken Ta–As bond (4.28 Å). Without the long bond, its pieces are TaCl5 (Hirshfeld charge +0.43) and AsH3 (Hirshfeld charge +0.57). They share the spin, and are closest at Cl and As (2.64 Å). DFT tends to favour such a sharing of the charge falsely. So this value isn't comparable with an intact ion's.", "ωB97M-V": 9.27, "PBE0-D3(BJ)": 9.16, "r²SCAN-D4": 9.07, "B2GP-PLYP-D3(BJ)": 9.35, "CCSD(T)": 9.33}, {"member": "TaCl5(NH3) (L = NH3, ammine)", "ωB97M-V": 9.79, "PBE0-D3(BJ)": 9.61, "r²SCAN-D4": 9.57, "B2GP-PLYP-D3(BJ)": 9.74, "CCSD(T)": 9.86}, {"member": "TaCl5(NHMe2) (L = NHMe2, dimethylamine)", "note": "TaCl5(NHMe2)⁺ has 1 stretched or broken Ta–N bond (4.51 Å). Without the long bond, its pieces are TaCl5 (Hirshfeld charge +0.18) and C2H7N (Hirshfeld charge +0.81). So this value isn't comparable with an intact ion's.", "ωB97M-V": 9.02, "PBE0-D3(BJ)": 8.76, "r²SCAN-D4": 8.65, "B2GP-PLYP-D3(BJ)": 9.04}, {"member": "TaCl5(NMe3) (L = NMe3, trimethylamine)", "note": "TaCl5(NMe3)⁺ has 1 stretched or broken Ta–N bond (4.99 Å). Without the long bond, its pieces are TaCl5 (Hirshfeld charge +0.12) and C3H9N (Hirshfeld charge +0.88). So this value isn't comparable with an intact ion's.", "ωB97M-V": 8.44, "PBE0-D3(BJ)": 8.18, "r²SCAN-D4": 8.07, "B2GP-PLYP-D3(BJ)": 8.5}, {"member": "TaCl5(py) (L = py, pyridine)", "ωB97M-V": 9.47, "PBE0-D3(BJ)": 9.29, "r²SCAN-D4": 9.26, "B2GP-PLYP-D3(BJ)": 9.42}, {"member": "TaCl5(NCMe) (L = NCMe, acetonitrile)", "ωB97M-V": 9.39, "PBE0-D3(BJ)": 9.22, "r²SCAN-D4": 9.18, "B2GP-PLYP-D3(BJ)": 9.36}, {"member": "TaCl5(OH2) (L = OH2, aqua)", "ωB97M-V": 9.83, "PBE0-D3(BJ)": 9.66, "r²SCAN-D4": 9.62, "B2GP-PLYP-D3(BJ)": 9.78, "CCSD(T)": 9.89}, {"member": "TaCl5(thf) (L = thf, tetrahydrofuran)", "ωB97M-V": 9.48, "PBE0-D3(BJ)": 9.3, "r²SCAN-D4": 9.25, "B2GP-PLYP-D3(BJ)": 9.43}, {"member": "TaCl5(SMe2) (L = SMe2, dimethyl sulfide)", "note": "TaCl5(SMe2)⁺ has 1 stretched or broken Ta–S bond (4.02 Å). Without the long bond, its pieces are TaCl5 (Hirshfeld charge +0.30) and C2H6S (Hirshfeld charge +0.70). They share the spin, and are closest at Cl and S (2.72 Å). DFT tends to favour such a sharing of the charge falsely. So this value isn't comparable with an intact ion's.", "ωB97M-V": 8.95, "PBE0-D3(BJ)": 8.76, "r²SCAN-D4": 8.64, "B2GP-PLYP-D3(BJ)": 8.99}], "agreement": {"margin": 0.05, "all methods": {"on_each_member's_sign": {"agree": 13, "disagree": 0}, "on_each_pair's_order": {"agree": 69, "disagree": 0, "too_close_to_tell": 9}}, "PBE0-D3(BJ) against ωB97M-V": {"on_each_member's_sign": {"agree": 13, "disagree": 0}, "on_each_pair's_order": {"agree": 70, "disagree": 0, "too_close_to_tell": 8}, "mean_difference": -0.185, "mean_absolute_difference_as_percent_of_the_mean_size": 2.0, "mean_absolute_difference_in_changes_between_members_as_percent_of_their_mean_size": 9.3}, "r²SCAN-D4 against ωB97M-V": {"on_each_member's_sign": {"agree": 13, "disagree": 0}, "on_each_pair's_order": {"agree": 72, "disagree": 0, "too_close_to_tell": 6}, "mean_difference": -0.262, "mean_absolute_difference_as_percent_of_the_mean_size": 2.8, "mean_absolute_difference_in_changes_between_members_as_percent_of_their_mean_size": 14.2}, "B2GP-PLYP-D3(BJ) against ωB97M-V": {"on_each_member's_sign": {"agree": 13, "disagree": 0}, "on_each_pair's_order": {"agree": 69, "disagree": 0, "too_close_to_tell": 9}, "mean_difference": -0.00154, "mean_absolute_difference_as_percent_of_the_mean_size": 0.4, "mean_absolute_difference_in_changes_between_members_as_percent_of_their_mean_size": 10.6}, "CCSD(T) against ωB97M-V": {"on_each_member's_sign": {"agree": 4, "disagree": 0}, "on_each_pair's_order": {"agree": 5, "disagree": 0, "too_close_to_tell": 1}, "mean_difference": 0.07, "mean_absolute_difference_as_percent_of_the_mean_size": 0.7, "mean_absolute_difference_in_changes_between_members_as_percent_of_their_mean_size": 4.9}}}, {"quantity": "the adiabatic electron affinity, in eV", "methods_and_checks": ["Single points in PySCF, in a triple-zeta basis with diffuse functions (quadruple zeta for CCSD(T)), on ωB97X-D3(BJ) structures, with a shared spin–orbit shift and, unless the value is vertical, zero-point energy. A member may never have been made. Each ion has the lowest form that any start reached. Other isomers weren't searched for, and may lie lower. The check that follows covers only the members that are marked as within it. On 36 measured adiabatic electron affinities of transition metals' compounds (mostly oxides and carbonyls, with only two halides), ωB97M-V is off by a mean of 0.20 eV (9.8%), which passes the limit of 12% that was set beforehand, as do its trends."], "members": [{"member": "TaCl5(C2H4) (L = C2H4, ethylene)", "ωB97M-V": 2.84, "PBE0-D3(BJ)": 2.71, "r²SCAN-D4": 2.67, "B2GP-PLYP-D3(BJ)": 2.61}, {"member": "TaCl5(CO) (L = CO, carbonyl)", "ωB97M-V": 2.9, "PBE0-D3(BJ)": 2.86, "r²SCAN-D4": 2.83, "B2GP-PLYP-D3(BJ)": 2.7}, {"member": "TaCl5(PH3) (L = PH3, phosphine)", "ωB97M-V": 2.56, "PBE0-D3(BJ)": 2.34, "r²SCAN-D4": 2.23, "B2GP-PLYP-D3(BJ)": 2.28, "CCSD(T)": 2.42}, {"member": "TaCl5(PMe3) (L = PMe3, trimethylphosphine)", "ωB97M-V": 2.39, "PBE0-D3(BJ)": 2.13, "r²SCAN-D4": 2.03, "B2GP-PLYP-D3(BJ)": 2.1}, {"member": "TaCl5(AsH3) (L = AsH3, arsine)", "ωB97M-V": 2.59, "PBE0-D3(BJ)": 2.35, "r²SCAN-D4": 2.24, "B2GP-PLYP-D3(BJ)": 2.3, "CCSD(T)": 2.44}, {"member": "TaCl5(NH3) (L = NH3, ammine)", "ωB97M-V": 2.44, "PBE0-D3(BJ)": 2.18, "r²SCAN-D4": 2.04, "B2GP-PLYP-D3(BJ)": 2.15, "CCSD(T)": 2.29}, {"member": "TaCl5(NHMe2) (L = NHMe2, dimethylamine)", "ωB97M-V": 2.44, "PBE0-D3(BJ)": 2.18, "r²SCAN-D4": 2.04, "B2GP-PLYP-D3(BJ)": 2.14}, {"member": "TaCl5(NMe3) (L = NMe3, trimethylamine)", "ωB97M-V": 2.47, "PBE0-D3(BJ)": 2.21, "r²SCAN-D4": 2.07, "B2GP-PLYP-D3(BJ)": 2.15}, {"member": "TaCl5(py) (L = py, pyridine)", "ωB97M-V": 2.36, "PBE0-D3(BJ)": 2.19, "r²SCAN-D4": 2.17, "B2GP-PLYP-D3(BJ)": 2.08}, {"member": "TaCl5(NCMe) (L = NCMe, acetonitrile)", "note": "TaCl5(NCMe)⁻ has 1 stretched or broken Ta–N bond (6.80 Å). Without the long bond, its pieces are TaCl5 (Hirshfeld charge -0.89) and C2H3N (Hirshfeld charge -0.11). So this value isn't comparable with an intact ion's. In r²SCAN-D4 the first search's form of TaCl5(NCMe)⁻ is lower than the one given, by up to 0.06 eV.", "ωB97M-V": 2.31, "PBE0-D3(BJ)": 2.09, "r²SCAN-D4": 1.92, "B2GP-PLYP-D3(BJ)": 1.96}, {"member": "TaCl5(OH2) (L = OH2, aqua)", "ωB97M-V": 2.57, "PBE0-D3(BJ)": 2.34, "r²SCAN-D4": 2.19, "B2GP-PLYP-D3(BJ)": 2.28, "CCSD(T)": 2.42}, {"member": "TaCl5(thf) (L = thf, tetrahydrofuran)", "ωB97M-V": 2.37, "PBE0-D3(BJ)": 2.12, "r²SCAN-D4": 1.97, "B2GP-PLYP-D3(BJ)": 2.07}, {"member": "TaCl5(SMe2) (L = SMe2, dimethyl sulfide)", "ωB97M-V": 2.51, "PBE0-D3(BJ)": 2.27, "r²SCAN-D4": 2.15, "B2GP-PLYP-D3(BJ)": 2.22}], "agreement": {"margin": 0.05, "all methods": {"on_each_member's_sign": {"agree": 13, "disagree": 0}, "on_each_pair's_order": {"agree": 55, "disagree": 3, "too_close_to_tell": 20}}, "PBE0-D3(BJ) against ωB97M-V": {"on_each_member's_sign": {"agree": 13, "disagree": 0}, "on_each_pair's_order": {"agree": 59, "disagree": 0, "too_close_to_tell": 19}, "mean_difference": -0.214, "mean_absolute_difference_as_percent_of_the_mean_size": 8.5, "mean_absolute_difference_in_changes_between_members_as_percent_of_their_mean_size": 32.9}, "r²SCAN-D4 against ωB97M-V": {"on_each_member's_sign": {"agree": 13, "disagree": 0}, "on_each_pair's_order": {"agree": 56, "disagree": 3, "too_close_to_tell": 19}, "mean_difference": -0.323, "mean_absolute_difference_as_percent_of_the_mean_size": 12.8, "mean_absolute_difference_in_changes_between_members_as_percent_of_their_mean_size": 55.8}, "B2GP-PLYP-D3(BJ) against ωB97M-V": {"on_each_member's_sign": {"agree": 13, "disagree": 0}, "on_each_pair's_order": {"agree": 63, "disagree": 0, "too_close_to_tell": 15}, "mean_difference": -0.285, "mean_absolute_difference_as_percent_of_the_mean_size": 11.3, "mean_absolute_difference_in_changes_between_members_as_percent_of_their_mean_size": 19.4}, "CCSD(T) against ωB97M-V": {"on_each_member's_sign": {"agree": 4, "disagree": 0}, "on_each_pair's_order": {"agree": 3, "disagree": 0, "too_close_to_tell": 3}, "mean_difference": -0.147, "mean_absolute_difference_as_percent_of_the_mean_size": 5.8, "mean_absolute_difference_in_changes_between_members_as_percent_of_their_mean_size": 6.5}}}, {"quantity": "the peak of the total cross section for ionisation by electrons, in Å²", "methods_and_checks": ["The binary-encounter-Bethe (BEB) model, on PySCF's Hartree–Fock orbitals with its threshold moved to DFT's ionisation energy, or on G₀W₀'s levels from ωB97X-D3(BJ). Both have core potentials beyond Ne. On 1 measured peak cross section of a transition metal's compound, BEB on Hartree–Fock's levels is off by 0.30 Å² (2.0%), but that is too few to judge."], "members": [{"member": "TaCl5(C2H4) (L = C2H4, ethylene)", "BEB on Hartree–Fock's levels": 23.2, "BEB on G₀W₀'s levels": 27.1}, {"member": "TaCl5(CO) (L = CO, carbonyl)", "BEB on Hartree–Fock's levels": 20.4, "BEB on G₀W₀'s levels": 24.0}, {"member": "TaCl5(PH3) (L = PH3, phosphine)", "BEB on Hartree–Fock's levels": 22.9, "BEB on G₀W₀'s levels": 26.8}, {"member": "TaCl5(PMe3) (L = PMe3, trimethylphosphine)", "BEB on Hartree–Fock's levels": 30.2, "BEB on G₀W₀'s levels": 35.4}, {"member": "TaCl5(AsH3) (L = AsH3, arsine)", "BEB on Hartree–Fock's levels": 23.2, "BEB on G₀W₀'s levels": 27.1}, {"member": "TaCl5(NH3) (L = NH3, ammine)", "BEB on Hartree–Fock's levels": 21.4, "BEB on G₀W₀'s levels": 25.0}, {"member": "TaCl5(NHMe2) (L = NHMe2, dimethylamine)", "BEB on Hartree–Fock's levels": 25.9, "BEB on G₀W₀'s levels": 30.4}, {"member": "TaCl5(NMe3) (L = NMe3, trimethylamine)", "BEB on Hartree–Fock's levels": 28.3, "BEB on G₀W₀'s levels": 33.2}, {"member": "TaCl5(py) (L = py, pyridine)", "BEB on Hartree–Fock's levels": 29.7, "BEB on G₀W₀'s levels": 35.0}, {"member": "TaCl5(NCMe) (L = NCMe, acetonitrile)", "BEB on Hartree–Fock's levels": 24.7, "BEB on G₀W₀'s levels": 28.9}, {"member": "TaCl5(OH2) (L = OH2, aqua)", "BEB on Hartree–Fock's levels": 20.6, "BEB on G₀W₀'s levels": 24.1}, {"member": "TaCl5(thf) (L = thf, tetrahydrofuran)", "BEB on Hartree–Fock's levels": 29.1, "BEB on G₀W₀'s levels": 34.2}, {"member": "TaCl5(SMe2) (L = SMe2, dimethyl sulfide)", "BEB on Hartree–Fock's levels": 27.4, "BEB on G₀W₀'s levels": 32.0}], "agreement": {"BEB on G₀W₀'s levels against BEB on Hartree–Fock's levels": {"on_each_member's_sign": {"agree": 13, "disagree": 0}, "on_each_pair's_order": {"agree": 77, "disagree": 0, "too_close_to_tell": 1}, "mean_difference": 4.32, "mean_absolute_difference_as_percent_of_the_mean_size": 17.2, "mean_absolute_difference_in_changes_between_members_as_percent_of_their_mean_size": 18.3}}}, {"quantity": "the mean static electronic polarisability, in Å³", "methods_and_checks": ["ωB97M-V without its VV10 term, in PySCF, with all electrons in x2c-TZVPPall and diffuse functions. The polarisability is the electronic part alone, from the dipole in small static fields. The check that follows covers only the members that are marked as within it. On 16 measured polarisabilities (of hydrides, halides, three metallocenes and OsO4), ωB97M-V is off by a mean of 0.31 Å³ (3.6%), which passes the limit of 6% that was set beforehand, as do its trends."], "members": [{"member": "TaCl5(C2H4) (L = C2H4, ethylene)", "ωB97M-V": 21.2}, {"member": "TaCl5(CO) (L = CO, carbonyl)", "ωB97M-V": 19.5}, {"member": "TaCl5(PH3) (L = PH3, phosphine)", "ωB97M-V": 21.7}, {"member": "TaCl5(PMe3) (L = PMe3, trimethylphosphine)", "ωB97M-V": 26.8}, {"member": "TaCl5(AsH3) (L = AsH3, arsine)", "ωB97M-V": 22.5}, {"member": "TaCl5(NH3) (L = NH3, ammine)", "ωB97M-V": 19.3}, {"member": "TaCl5(NHMe2) (L = NHMe2, dimethylamine)", "ωB97M-V": 22.5}, {"member": "TaCl5(NMe3) (L = NMe3, trimethylamine)", "ωB97M-V": 24.2}, {"member": "TaCl5(py) (L = py, pyridine)", "ωB97M-V": 26.9}, {"member": "TaCl5(NCMe) (L = NCMe, acetonitrile)", "ωB97M-V": 22.3}, {"member": "TaCl5(OH2) (L = OH2, aqua)", "ωB97M-V": 18.7}, {"member": "TaCl5(thf) (L = thf, tetrahydrofuran)", "ωB97M-V": 24.9}, {"member": "TaCl5(SMe2) (L = SMe2, dimethyl sulfide)", "ωB97M-V": 24.4}]}]}